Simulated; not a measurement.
{"formula": "In2Ti3S6", "space_group": "P-1", "property": "relaxed structure and formation energy", "method": {"name": "r²SCAN", "program": "dft", "known_error": "On layered and molecular crystals in our tests, it missed measured formation enthalpies by 0.09 eV per atom on average, and without dispersion forces made volumes 4% too large. Its competing phases and elements may have used any of our builds. Put on one zero, their energies agreed within 0.13 meV per atom in nine of ten, but about one magnetic run in fifty ended in another state."}, "notes": ["A learned potential took the relaxation's first steps, and DFT finished it. No distortion of lower symmetry was looked for, except any that an order of spins or orbitals brings, so the crystal may be unstable against one.", "The hull is built from a list of measured and predicted phases of these elements, in the same method. Most of those were relaxed by a learned potential and then loosely by DFT, which in a few left the potential's cell as it was.", "In our tests the cohesive energies of 22 transition metals missed by 0.4 eV per atom on average, and a compound carries its elements' errors in proportion.", "The states at the Fermi level are averaged over about 0.1 eV.", "A label such as Ti1 counts that element's sites, in the structure's order.", "The formation energy is relative to tetragonal In, ω-Ti (lower in r²SCAN than its usual form) and orthorhombic S₈.", "Our list of phases has no other structure of this formula, so none was compared.", "Without a U, r²SCAN can turn an insulating sulfide or selenide with moments into a metal, as r²SCAN did GaV₄S₈ in our tests, though most such metals had no gap in HSE06 either."], "caution": "Some of these results are doubtful; see the notes after them.", "values": {"formation_energy_eV_per_atom": -1.257, "energy_above_hull_meV_per_atom": 58, "cohesive_energy_eV_per_atom": 4.58, "band_gap_eV": 0.0, "states_at_fermi_level_per_eV_per_atom": 0.3, "unenhanced_sommerfeld_coefficient_mJ_per_K2_per_mol_of_atoms": 0.7, "density_g_per_cm3": 3.75, "volume_Å3_per_atom": 22.79, "magnetic_order": "antiferromagnetic", "kind_of_order_is_decided_in_this_method": true, "net_moment_μB_per_formula_unit": 0.0, "dimensions_of_bonding": 2, "is_polar": false, "nearest_neighbours_Å": {"Ti–S": 2.42, "In–S": 2.8}, "neighbours": {"In": "3 S (1 at 2.80, 1 at 2.81 and 1 at 2.86 Å) and 2 In at 3.58 and 3.64 Å [InS₃, with angles of 76°]", "Ti1": "6 S (4 at 2.45 and 2 at 2.47 Å) [TiS₆ octahedron]", "Ti2": "6 S (2 at 2.42, 2 at 2.44 and 2 at 2.53 Å) and 1 Ti at 3.24 Å [TiS₆ octahedron, angles 86 to 96°]", "S1": "3 Ti (1 at 2.44, 1 at 2.45 and 1 at 2.53 Å) and 1 In at 2.81 Å", "S2": "3 Ti (2 at 2.42 and 1 at 2.47 Å) and 1 In at 2.86 Å", "S3": "3 Ti (1 at 2.44, 1 at 2.45 and 1 at 2.53 Å) and 1 In at 2.80 Å"}, "shortest_distances_of_other_pairs_Å": {"In–Ti": 3.92}, "lowest_mixture_of_other_formulas": [{"formula": "Ti3S4", "space_group": "P6_3/m", "share_of_atoms": 0.636, "formation_energy_eV_per_atom": -1.663, "structure_is_by_analogy": true}, {"formula": "InS", "space_group": "P6_3/mmc", "share_of_atoms": 0.364, "formation_energy_eV_per_atom": -0.707, "structure_is_by_analogy": true}], "energy_above_that_mixture_meV_per_atom": 58}, "structure": {"cell": {"a": 5.99, "b": 5.999, "c": 8.3, "alpha": 75.99, "beta": 83.37, "gamma": 60.05}, "sites": [["In", "2i", 0.3234, 0.8552, 0.4244], ["Ti", "1a", 0, 0, 0], ["Ti", "2i", 0.345, 0.3115, 0.9999], ["S", "2i", 0.0028, 0.2737, 0.1747], ["S", "2i", 0.3276, 0.0625, 0.8164], ["S", "2i", 0.3358, 0.6072, 0.1748]], "relaxed_in": "r²SCAN", "before_relaxation": {"source": "a calculated one from the Alexandria database", "space_group": "C2/m", "cell": {"a": 5.966, "b": 10.337, "c": 7.841, "beta": 104.8}, "sites": [["In", "4g", 0, 0.1662, 0], ["Ti", "2c", 0, 0, 0.5], ["Ti", "4h", 0, 0.3319, 0.5], ["S", "4i", 0.2685, 0, 0.3092], ["S", "8j", 0.2304, 0.1671, 0.6914]]}}, "notes_on_the_results": {"notes": ["The crystal's relaxation began in space group C2/m with 11 atoms in the primitive cell, and didn't keep that symmetry.", "Through its 3 S, In shares edges with 3 Ti, and corners with 3 Ti. Through its 6 S, each Ti shares edges with 2 In and 6 Ti, and corners with 2 In.", "The strongest bonds, judged by their lengths, form layers, and the shortest contact between those is In–In at 3.58 Å.", "The InS in the mixture lies 5 meV per atom below a measured form, which is in space group Pnnm (COD 1540925).", "DFT often gives a metal weak moments that the real one lacks, so this one's may not be real."]}, "run_times": {"relaxation_and_ground_state": ["The learned potential PET-MAD, first guess at the structure, which DFT may not use (11 atoms): 12 s on 4 vCPUs (AMD EPYC).", "r²SCAN single point, 2 runs (11 atoms): 13 s (180 k-points, light settings) and 15 s (45 k-points, spin-polarised) on 4 vCPUs (AMD EPYC).", "r²SCAN single point, 23 runs (spin-polarised, light settings): from 7 s (11 atoms, 144 k-points) to 47 s (22 atoms, 90 k-points) on 16 vCPUs (AMD EPYC), summing to 5.3 min.", "r²SCAN relaxation, 21 runs: from 11 s (11 atoms, 160 k-points, 5 steps) to 2.8 min (22 atoms, 240 k-points, spin-polarised, 5 steps) on 16 vCPUs, summing to 22 min.", "r²SCAN single point with band energies (22 atoms, 240 k-points, bands at 269 k-points, spin-polarised): 1.9 min on 16 vCPUs (AMD EPYC).", "Together these used 7.9 vCPU-hours."]}}